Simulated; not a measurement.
{"material": "amorphous SiO₂/largely crystalline HfO₂ with an oxide layer of 50% Ba and 50% Rb", "family": "dipole layers between amorphous silica and largely crystalline hafnia", "design": {"dopant": "Ba", "codopant": "Rb", "share": 50}, "added_cations_1e14_per_cm2": {"Ba": 3.63, "Rb": 3.63}, "method": "Learned potentials made this structure. NEP89 quenched the two films, and PET-MAD relaxed them, and then, with every mass set to 25 u, melted the middle of the stack at 5000 K, held it at 3200 K for 4.5 ps, cooled it to 1400 K in 9 ps and then to 100 K, and relaxed it. r²SCAN at 500 eV (PAW, Γ point, dipole correction) then relaxed it for up to 12 steps, towards 0.12 eV/Å. Atoms tagged 0 stayed where the potentials put them, and those tagged 2 moved as one body. The undoped stacks' and crystalline oxides' values were calculated beforehand in the DFT code, with the same PAW files. A threshold shift is the vacuum step of a blank, which is the same stack with a layer of HfO₂, less this stack's.", "check_against_measurements": "This method missed its check: for six elements, differences between mean shifts were 0.32 V off, where 0.25 was allowed and predicting no change gives 0.44. That supports a large change's direction, and not its size. The other quantities are unchecked. No measured shift was compared for Ba. No measured shift was compared for Rb.", "limits": "There is no silicon channel, gate metal or fixed charge, and the layer was put at the interface by hand. The potentials have no explicit long-range electrostatics. PET-MAD's energies favour large dipoles more than r²SCAN's do, so it probably exaggerates differences between layers. The slab's free faces can set its gap. The melt's height is fixed by an assumed volume for each oxide, which the added thickness mostly repeats.", "note": "This is one small glass. Its step scatters from glass to glass by 0.6 to 1.2 V, depending on the layer, so only the mean of many is a prediction. A state's shares are as the DFT code divides it among the atoms, and another division would give other shares.", "zero_of_the_shifts": "The blank only adds HfO₂ to HfO₂, which should shift nothing, yet its vacuum step lies 0.26 ± 0.05 V from that of the stack with no layer, for an unknown cause. So the zero of these shifts is unsure by about that much, and those from the blank were mostly more negative than the measured ones.", "threshold_shift_of_all_cells_V": {"mean": -1.64, "standard_error": 0.106, "cells": 126, "mean_from_the_stack_with_no_layer": -1.378}, "r2SCAN": {"vacuum_step_hafnia_less_silica_eV": 1.497, "slab_gap_eV": 2.243, "highest_filled_state_shares": {"Si": 0.0, "O": 0.95, "Hf": 0.05, "Rb": 0.0, "Ba": 0.0}, "lowest_empty_state_shares": {"Si": 0.18, "O": 0.64, "Hf": 0.0, "Rb": 0.1, "Ba": 0.08}, "threshold_shift_V": -3.113, "largest_force_left_eV_per_angstrom": 0.347, "dopants": {"Ba": {"effective_coordination_number": 4.69, "oxygen_bond_angstrom": 2.603, "share_of_its_oxygens_on_Si": 0.12, "share_of_its_oxygens_on_Hf": 0.88}, "Rb": {"effective_coordination_number": 4.49, "oxygen_bond_angstrom": 2.844, "share_of_its_oxygens_on_Si": 0.24, "share_of_its_oxygens_on_Hf": 0.76}}, "Si_O_Si_bridges": 47, "oxygens_on_one_Si": 2, "O_O_bonds": 0}, "structure_from_the_learned_potentials": {"cell_angstrom": [10.5, 10.5, 30.0], "elements": "Si O Si O O O O O O Si O O O O Si Si O Si O Si O O O O Si O Si Si O O Si O O Si Si Si O O O Si O Si O O O Si Si Si Si O O O O O O O O O O O Si Si O O Si O O Si O O O O Hf O O O O O O O O O O O Hf Hf Hf O Hf O O O O O Hf Hf O O Hf O Hf O O O Hf O O O O Hf Hf O O Hf O O O O Hf Hf O O Hf Hf O O Hf O O Hf O O O Hf Hf O O O Hf O Hf O Hf O O O Rb Ba Rb O Rb Ba Ba Rb Ba O O O", "tags": "11101010110010101110000110000110000010011010110111100110111000100001110011112122211211121222111221212222121122212221211121121112211112211221222211111111111111", "positions_angstrom": [[5.36, 8.455, 11.945], [10.16, 1.153, 10.508], [2.403, 8.607, 11.646], [9.895, 1.526, 6.413], [5.956, 6.995, 12.315], [2.95, 8.216, 5.691], [3.803, 8.386, 12.475], [3.954, 6.67, 9.115], [8.585, 0.609, 12.512], [9.838, 1.562, 12.056], [7.539, 0.433, 5.644], [5.524, 9.154, 5.616], [1.34, 7.376, 11.949], [8.316, 4.594, 8.056], [7.167, 0.258, 11.699], [4.426, 3.384, 8.938], [3.611, 1.352, 12.539], [7.22, 4.662, 9.226], [1.939, 2.04, 10.773], [0.412, 2.685, 6.956], [1.203, 8.597, 7.602], [1.874, 0.763, 8.58], [1.94, 2.366, 6.539], [7.12, 6.064, 10.091], [7.422, 6.578, 11.654], [10.326, 4.081, 6.391], [7.068, 9.426, 6.086], [8.041, 10.284, 8.685], [0.317, 2.795, 8.584], [5.307, 8.618, 10.334], [2.089, 1.108, 12.104], [9.375, 7.399, 7.636], [2.1, 6.208, 7.185], [9.219, 7.242, 6.019], [4.06, 9.236, 6.345], [2.875, 1.327, 7.39], [0.711, 1.465, 12.98], [3.12, 4.274, 8.61], [8.546, 5.795, 5.694], [8.813, 4.341, 11.535], [6.192, 1.518, 11.703], [1.636, 7.568, 6.412], [7.833, 5.2, 12.495], [5.764, 4.244, 8.585], [7.947, 3.683, 10.34], [4.86, 2.415, 12.047], [8.265, 1.59, 6.521], [4.11, 8.258, 9.312], [0.452, 6.656, 10.718], [4.486, 3.054, 10.547], [7.594, 10.251, 10.231], [0.289, 7.352, 5.486], [3.415, 0.221, 6.346], [10.026, 5.401, 11.17], [2.744, 8.708, 10.077], [9.588, 9.929, 8.35], [9.465, 3.113, 12.343], [4.995, 3.482, 13.171], [6.336, 9.606, 12.524], [7.849, 1.303, 8.1], [10.303, 8.498, 8.399], [2.657, 5.803, 8.66], [1.563, 5.902, 9.825], [7.112, 9.356, 7.718], [8.732, 4.411, 6.512], [4.313, 8.902, 7.896], [8.168, 8.371, 5.484], [0.918, 1.662, 9.557], [1.77, 10.008, 12.068], [10.406, 7.928, 9.907], [4.19, 2.051, 8.036], [7.878, 3.098, 6.02], [4.139, 10.003, 18.891], [2.43, 0.758, 18.763], [8.067, 4.716, 16.974], [0.617, 5.284, 17.172], [0.762, 4.242, 24.515], [0.775, 3.15, 20.596], [4.264, 4.243, 24.515], [0.763, 9.492, 24.515], [9.515, 1.833, 22.506], [4.215, 0.675, 20.845], [2.568, 6.045, 18.963], [7.764, 9.491, 24.514], [9.805, 6.866, 17.038], [4.299, 4.723, 18.999], [6.081, 7.282, 20.459], [4.265, 9.491, 24.515], [2.529, 7.388, 20.398], [6.014, 9.808, 22.695], [6.012, 1.835, 22.506], [9.515, 9.808, 22.694], [7.744, 3.201, 20.524], [4.231, 5.011, 17.006], [0.802, 4.655, 19.119], [2.513, 8.341, 24.086], [4.26, 7.051, 24.453], [4.314, 3.195, 20.488], [9.515, 3.092, 24.088], [6.096, 3.491, 18.665], [4.264, 5.676, 22.985], [7.766, 4.242, 24.516], [7.766, 7.05, 24.456], [4.265, 1.801, 24.462], [9.487, 7.427, 20.409], [2.514, 4.56, 22.697], [8.299, 7.506, 15.881], [10.048, 8.416, 18.349], [9.515, 4.556, 22.693], [6.014, 3.091, 24.088], [9.515, 8.34, 24.086], [7.759, 0.762, 20.888], [0.764, 7.05, 24.459], [4.266, 0.429, 22.99], [2.508, 7.087, 22.501], [4.298, 5.967, 20.845], [0.765, 1.801, 24.461], [4.639, 9.109, 17.248], [7.755, 4.72, 19.151], [0.733, 9.967, 19.213], [2.516, 1.839, 22.507], [0.693, 8.53, 20.698], [9.478, 1.998, 20.371], [2.514, 3.093, 24.09], [0.759, 0.653, 20.866], [4.455, 8.476, 20.23], [2.556, 2.12, 20.354], [6.015, 4.559, 22.697], [6.015, 7.084, 22.503], [6.022, 1.972, 20.328], [7.75, 5.899, 20.902], [2.516, 3.521, 18.771], [7.738, 8.38, 20.236], [7.765, 0.426, 22.988], [0.764, 5.678, 22.985], [9.687, 0.754, 18.709], [6.112, 6.129, 18.814], [7.764, 1.8, 24.457], [0.766, 0.428, 22.988], [0.777, 5.959, 20.8], [7.766, 5.675, 22.986], [9.517, 7.084, 22.503], [6.014, 8.341, 24.085], [2.515, 9.812, 22.698], [8.493, 7.694, 11.882], [0.534, 7.488, 15.558], [3.654, 5.392, 12.016], [9.531, 8.62, 14.029], [0.04, 4.538, 14.764], [9.402, 6.039, 18.968], [7.457, 9.398, 17.815], [6.279, 5.911, 15.9], [7.972, 2.191, 17.216], [3.585, 2.376, 16.471], [2.859, 7.244, 16.716], [2.358, 8.737, 18.805], [9.515, 3.457, 18.814], [5.749, 0.826, 18.673]]}, "structure_after_r2SCAN": {"cell_angstrom": [10.5, 10.5, 30.0], "elements": "Si O Si O O O O O O Si O O O O Si Si O Si O Si O O O O Si O Si Si O O Si O O Si Si Si O O O Si O Si O O O Si Si Si Si O O O O O O O O O O O Si Si O O Si O O Si O O O O Hf O O O O O O O O O O O Hf Hf Hf O Hf O O O O O Hf Hf O O Hf O Hf O O O Hf O O O O Hf Hf O O Hf O O O O Hf Hf O O Hf Hf O O Hf O O Hf O O O Hf Hf O O O Hf O Hf O Hf O O O Rb Ba Rb O Rb Ba Ba Rb Ba O O O", "tags": "11101010110010101110000110000110000010011010110111100110111000100001110011112122211211121222111221212222121122212221211121121112211112211221222211111111111111", "positions_angstrom": [[5.373, 8.456, 11.934], [10.144, 1.156, 10.488], [2.439, 8.596, 11.63], [9.895, 1.526, 6.413], [5.934, 6.998, 12.327], [2.95, 8.216, 5.691], [3.821, 8.422, 12.484], [3.954, 6.67, 9.115], [8.546, 0.688, 12.485], [9.824, 1.597, 12.034], [7.539, 0.433, 5.644], [5.524, 9.154, 5.616], [1.398, 7.355, 11.89], [8.316, 4.594, 8.056], [7.127, 0.303, 11.698], [4.426, 3.384, 8.938], [3.593, 1.367, 12.531], [7.212, 4.666, 9.236], [1.919, 2.037, 10.776], [0.412, 2.685, 6.956], [1.203, 8.597, 7.602], [1.874, 0.763, 8.58], [1.94, 2.366, 6.539], [7.098, 6.07, 10.065], [7.387, 6.592, 11.637], [10.326, 4.081, 6.391], [7.068, 9.426, 6.086], [8.041, 10.284, 8.685], [0.317, 2.795, 8.584], [5.33, 8.616, 10.319], [2.079, 1.104, 12.108], [9.375, 7.399, 7.636], [2.1, 6.208, 7.185], [9.219, 7.242, 6.019], [4.06, 9.236, 6.345], [2.875, 1.327, 7.39], [0.684, 1.44, 12.965], [3.12, 4.274, 8.61], [8.546, 5.795, 5.694], [8.819, 4.373, 11.528], [6.159, 1.565, 11.726], [1.636, 7.568, 6.412], [7.819, 5.221, 12.459], [5.764, 4.244, 8.585], [7.96, 3.693, 10.331], [4.806, 2.466, 12.019], [8.265, 1.59, 6.521], [4.128, 8.246, 9.319], [0.471, 6.654, 10.696], [4.473, 2.993, 10.498], [7.57, 10.299, 10.219], [0.289, 7.352, 5.486], [3.415, 0.221, 6.346], [10.021, 5.43, 11.151], [2.775, 8.743, 10.063], [9.588, 9.929, 8.35], [9.492, 3.149, 12.326], [4.911, 3.539, 13.137], [6.313, 9.637, 12.505], [7.849, 1.303, 8.1], [10.303, 8.498, 8.399], [2.657, 5.803, 8.66], [1.495, 5.898, 9.731], [7.112, 9.356, 7.718], [8.732, 4.411, 6.512], [4.313, 8.902, 7.896], [8.168, 8.371, 5.484], [0.915, 1.662, 9.562], [1.772, 9.997, 12.039], [10.416, 7.953, 9.908], [4.19, 2.051, 8.036], [7.878, 3.098, 6.02], [4.69, 10.388, 18.6], [2.967, 1.168, 18.399], [8.635, 5.582, 16.664], [1.157, 5.659, 16.88], [1.264, 4.653, 24.205], [1.247, 3.555, 20.232], [4.765, 4.653, 24.205], [1.264, 9.902, 24.206], [10.016, 2.244, 22.196], [4.725, 1.089, 20.5], [3.036, 6.482, 18.683], [8.265, 9.901, 24.205], [10.145, 7.144, 16.65], [4.766, 5.175, 18.677], [6.602, 7.732, 20.182], [4.766, 9.901, 24.206], [3.049, 7.809, 20.129], [6.516, 10.219, 22.386], [6.513, 2.246, 22.196], [10.016, 10.218, 22.385], [8.215, 3.627, 20.14], [4.624, 5.538, 16.654], [1.292, 5.083, 18.818], [3.014, 8.751, 23.776], [4.762, 7.461, 24.143], [4.828, 3.625, 20.132], [10.016, 3.502, 23.778], [6.598, 3.994, 18.246], [4.766, 6.086, 22.675], [8.267, 4.652, 24.206], [8.268, 7.46, 24.146], [4.766, 2.212, 24.153], [10.017, 7.814, 20.182], [3.015, 4.971, 22.387], [8.76, 8.255, 15.657], [10.828, 8.812, 17.701], [10.016, 4.966, 22.383], [6.516, 3.501, 23.779], [10.016, 8.751, 23.777], [8.251, 1.181, 20.538], [1.265, 7.46, 24.15], [4.767, 0.839, 22.68], [3.009, 7.497, 22.192], [4.794, 6.393, 20.513], [1.266, 2.211, 24.152], [5.236, 9.351, 17.01], [8.28, 5.214, 18.832], [1.254, 10.383, 18.84], [3.017, 2.249, 22.198], [1.163, 8.95, 20.316], [9.958, 2.402, 20.023], [3.015, 3.503, 23.78], [1.276, 1.063, 20.518], [4.999, 8.916, 19.976], [3.046, 2.52, 20.026], [6.516, 4.969, 22.388], [6.516, 7.494, 22.194], [6.519, 2.398, 20.032], [8.26, 6.315, 20.587], [3.021, 3.944, 18.456], [8.289, 8.772, 19.869], [8.266, 0.836, 22.678], [1.265, 6.088, 22.676], [10.212, 1.18, 18.361], [6.59, 6.578, 18.539], [8.265, 2.21, 24.148], [1.267, 0.839, 22.679], [1.283, 6.377, 20.523], [8.268, 6.086, 22.676], [10.018, 7.494, 22.194], [6.515, 8.752, 23.776], [3.016, 10.223, 22.389], [8.425, 7.741, 11.798], [0.777, 7.333, 14.926], [3.596, 5.635, 13.998], [9.892, 8.839, 13.65], [0.162, 4.489, 14.844], [9.974, 6.496, 18.687], [8.17, 10.015, 17.621], [6.556, 7.115, 16.05], [8.213, 2.716, 16.896], [4.268, 2.714, 16.292], [2.969, 7.717, 16.526], [2.941, 9.186, 18.576], [9.956, 3.89, 18.427], [6.224, 1.318, 18.293]]}, "run_times": ["melt and quench of 2 cells with the learned potential PET-MAD, 64 runs (158 atoms): 2,030 to 7,822 s each on 4 vCPUs (AMD EPYC, Intel Xeon).", "r²SCAN relaxation, 126 runs (158 atoms): 132 to 1,208 s each on 16 vCPUs (AMD EPYC, Intel Xeon).", "HSE06 single point, 4 runs (158 atoms): 403 to 913 s each on 16 vCPUs (AMD EPYC, Intel Xeon)."]}